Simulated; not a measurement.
{"series": "exchange with a surface group, as the face changes (reaction: H₂(g) + Cl* → H* + HCl(g); crystal: Si; cover of the other sites: Cl)", "what_changes": "the face", "about": "These values are gathered from the members' own records, and the series may have further members that aren't given here. A pair of members is compared in the methods that have both. The methods disagree on it if two put it in opposite orders, each by more than any stated margin, and it's otherwise too close to tell if one is within that margin. Signs are counted likewise. A percentage is null where the mean size is within the margin. Agreement between methods doesn't show that they're right.", "quantities": [{"quantity": "the barrier from the lowest earlier minimum on the surface to the saddle, in eV", "methods_and_checks": ["Plane-wave PAW DFT on slabs in the DFT code, with no zero-point terms. A learned potential proposed the structures, r²SCAN+rVV10 converged them, and any other method is a single point on those. This sort of step hasn't been checked against measurements. Where 17 of our saddles' energies from the gas were set against experiments, mostly for small molecules on silicon and metals, r²SCAN+rVV10 was off by 0.38 eV on average (70% of their mean size), and too low in 16. On the same structures the error was 0.30 eV (55%) in rev-vdW-DF2, 0.28 eV (51%) in RPBE. RPBE has no dispersion term, so can put a state that dispersion binds, as it does a large adsorbed molecule, far too high. The methods' agreement is therefore also counted without it. A value “on a cluster” is a hybrid's on the slab, corrected to the named method on a cluster that is cut from it, and so isn't independent of that hybrid's."], "members": [{"member": "(001)-2×1 with rebonded SB steps, at a surface Si atom that is rebonded to a step", "note": "Its own record lists a doubt.", "r²SCAN+rVV10": 1.99, "CCSD(T) on a cluster": 2.19, "HSE06-D3(BJ)": 2.0, "rev-vdW-DF2": 1.92, "RPBE": 2.16, "ωB97M-V": 2.11}, {"member": "(001)-2×1, at a surface Si atom", "r²SCAN+rVV10": 1.99, "CCSD(T) on a cluster": 2.16, "HSE06-D3(BJ)": 1.99, "rev-vdW-DF2": 1.94, "RPBE": 2.33, "ωB97M-V": 2.08}, {"member": "(110), at a surface Si atom", "note": "Its own record lists a doubt.", "r²SCAN+rVV10": 1.86, "CCSD(T) on a cluster": 2.15, "HSE06-D3(BJ)": 1.96, "rev-vdW-DF2": 1.8, "RPBE": 1.99, "ωB97M-V": 2.1}, {"member": "(111), at a surface Si atom", "note": "Its own record lists a doubt.", "r²SCAN+rVV10": 2.25, "CCSD(T) on a cluster": 2.55, "HSE06-D3(BJ)": 2.28, "rev-vdW-DF2": 2.19, "RPBE": 2.41, "ωB97M-V on a cluster": 2.48}], "agreement": {"margin": 0.03, "all methods but CCSD(T) on a cluster and RPBE and ωB97M-V on a cluster": {"on_each_member's_sign": {"agree": 4, "disagree": 0}, "on_each_pair's_order": {"agree": 3, "disagree": 0, "too_close_to_tell": 3}}, "all methods": {"on_each_member's_sign": {"agree": 4, "disagree": 0}, "on_each_pair's_order": {"agree": 3, "disagree": 0, "too_close_to_tell": 3}}, "HSE06-D3(BJ) against r²SCAN+rVV10": {"on_each_member's_sign": {"agree": 4, "disagree": 0}, "on_each_pair's_order": {"agree": 4, "disagree": 0, "too_close_to_tell": 2}, "mean_difference": 0.035, "mean_absolute_difference_as_percent_of_the_mean_size": 1.7, "mean_absolute_difference_in_changes_between_members_as_percent_of_their_mean_size": 27.4}, "rev-vdW-DF2 against r²SCAN+rVV10": {"on_each_member's_sign": {"agree": 4, "disagree": 0}, "on_each_pair's_order": {"agree": 5, "disagree": 0, "too_close_to_tell": 1}, "mean_difference": -0.06, "mean_absolute_difference_as_percent_of_the_mean_size": 3.0, "mean_absolute_difference_in_changes_between_members_as_percent_of_their_mean_size": 5.1}, "ωB97M-V against r²SCAN+rVV10": {"on_each_member's_sign": {"agree": 3, "disagree": 0}, "on_each_pair's_order": {"agree": 0, "disagree": 0, "too_close_to_tell": 3}, "mean_difference": 0.15, "mean_absolute_difference_as_percent_of_the_mean_size": 7.7, "mean_absolute_difference_in_changes_between_members_as_percent_of_their_mean_size": 115.4}, "CCSD(T) on a cluster against r²SCAN+rVV10": {"on_each_member's_sign": {"agree": 4, "disagree": 0}, "on_each_pair's_order": {"agree": 4, "disagree": 0, "too_close_to_tell": 2}, "mean_difference": 0.24, "mean_absolute_difference_as_percent_of_the_mean_size": 11.9, "mean_absolute_difference_in_changes_between_members_as_percent_of_their_mean_size": 41.0}, "RPBE against r²SCAN+rVV10": {"on_each_member's_sign": {"agree": 4, "disagree": 0}, "on_each_pair's_order": {"agree": 5, "disagree": 0, "too_close_to_tell": 1}, "mean_difference": 0.2, "mean_absolute_difference_as_percent_of_the_mean_size": 9.9, "mean_absolute_difference_in_changes_between_members_as_percent_of_their_mean_size": 54.7}}}, {"quantity": "the largest rise on the whole way from the reactants to the products, any desorption included, in eV", "methods_and_checks": ["Plane-wave PAW DFT on slabs in the DFT code, with no zero-point terms. A learned potential proposed the structures, r²SCAN+rVV10 converged them, and any other method is a single point on those. This sort of step hasn't been checked against measurements. Where 17 of our saddles' energies from the gas were set against experiments, mostly for small molecules on silicon and metals, r²SCAN+rVV10 was off by 0.38 eV on average (70% of their mean size), and too low in 16. On the same structures the error was 0.30 eV (55%) in rev-vdW-DF2, 0.28 eV (51%) in RPBE. RPBE has no dispersion term, so can put a state that dispersion binds, as it does a large adsorbed molecule, far too high. The methods' agreement is therefore also counted without it. A value “on a cluster” is a hybrid's on the slab, corrected to the named method on a cluster that is cut from it, and so isn't independent of that hybrid's."], "members": [{"member": "(001)-2×1 with rebonded SB steps, at a surface Si atom that is rebonded to a step", "note": "Its own record lists a doubt.", "r²SCAN+rVV10": 1.99, "CCSD(T) on a cluster": 2.19, "HSE06-D3(BJ)": 2.0, "rev-vdW-DF2": 1.92, "RPBE": 2.28, "ωB97M-V": 2.11}, {"member": "(001)-2×1, at a surface Si atom", "r²SCAN+rVV10": 1.99, "CCSD(T) on a cluster": 2.16, "HSE06-D3(BJ)": 1.99, "rev-vdW-DF2": 1.94, "RPBE": 2.33, "ωB97M-V": 2.08}, {"member": "(110), at a surface Si atom", "note": "Its own record lists a doubt.", "r²SCAN+rVV10": 1.86, "CCSD(T) on a cluster": 2.15, "HSE06-D3(BJ)": 1.96, "rev-vdW-DF2": 1.8, "RPBE": 1.99, "ωB97M-V": 2.1}, {"member": "(111), at a surface Si atom", "note": "Its own record lists a doubt.", "r²SCAN+rVV10": 2.25, "CCSD(T) on a cluster": 2.55, "HSE06-D3(BJ)": 2.28, "rev-vdW-DF2": 2.19, "RPBE": 2.41, "ωB97M-V on a cluster": 2.48}], "agreement": {"margin": 0.03, "all methods but CCSD(T) on a cluster and RPBE and ωB97M-V on a cluster": {"on_each_member's_sign": {"agree": 4, "disagree": 0}, "on_each_pair's_order": {"agree": 3, "disagree": 0, "too_close_to_tell": 3}}, "all methods": {"on_each_member's_sign": {"agree": 4, "disagree": 0}, "on_each_pair's_order": {"agree": 3, "disagree": 0, "too_close_to_tell": 3}}, "HSE06-D3(BJ) against r²SCAN+rVV10": {"on_each_member's_sign": {"agree": 4, "disagree": 0}, "on_each_pair's_order": {"agree": 4, "disagree": 0, "too_close_to_tell": 2}, "mean_difference": 0.035, "mean_absolute_difference_as_percent_of_the_mean_size": 1.7, "mean_absolute_difference_in_changes_between_members_as_percent_of_their_mean_size": 27.4}, "rev-vdW-DF2 against r²SCAN+rVV10": {"on_each_member's_sign": {"agree": 4, "disagree": 0}, "on_each_pair's_order": {"agree": 5, "disagree": 0, "too_close_to_tell": 1}, "mean_difference": -0.06, "mean_absolute_difference_as_percent_of_the_mean_size": 3.0, "mean_absolute_difference_in_changes_between_members_as_percent_of_their_mean_size": 5.1}, "ωB97M-V against r²SCAN+rVV10": {"on_each_member's_sign": {"agree": 3, "disagree": 0}, "on_each_pair's_order": {"agree": 0, "disagree": 0, "too_close_to_tell": 3}, "mean_difference": 0.15, "mean_absolute_difference_as_percent_of_the_mean_size": 7.7, "mean_absolute_difference_in_changes_between_members_as_percent_of_their_mean_size": 115.4}, "CCSD(T) on a cluster against r²SCAN+rVV10": {"on_each_member's_sign": {"agree": 4, "disagree": 0}, "on_each_pair's_order": {"agree": 4, "disagree": 0, "too_close_to_tell": 2}, "mean_difference": 0.24, "mean_absolute_difference_as_percent_of_the_mean_size": 11.9, "mean_absolute_difference_in_changes_between_members_as_percent_of_their_mean_size": 41.0}, "RPBE against r²SCAN+rVV10": {"on_each_member's_sign": {"agree": 4, "disagree": 0}, "on_each_pair's_order": {"agree": 5, "disagree": 0, "too_close_to_tell": 1}, "mean_difference": 0.23, "mean_absolute_difference_as_percent_of_the_mean_size": 11.4, "mean_absolute_difference_in_changes_between_members_as_percent_of_their_mean_size": 65.0}}}, {"quantity": "the saddle's energy from the gas, in eV", "methods_and_checks": ["Plane-wave PAW DFT on slabs in the DFT code, with no zero-point terms. A learned potential proposed the structures, r²SCAN+rVV10 converged them, and any other method is a single point on those. This sort of step hasn't been checked against measurements. Where 17 of our saddles' energies from the gas were set against experiments, mostly for small molecules on silicon and metals, r²SCAN+rVV10 was off by 0.38 eV on average (70% of their mean size), and too low in 16. On the same structures the error was 0.30 eV (55%) in rev-vdW-DF2, 0.28 eV (51%) in RPBE. RPBE has no dispersion term, so can put a state that dispersion binds, as it does a large adsorbed molecule, far too high. The methods' agreement is therefore also counted without it. A value “on a cluster” is a hybrid's on the slab, corrected to the named method on a cluster that is cut from it, and so isn't independent of that hybrid's."], "members": [{"member": "(001)-2×1 with rebonded SB steps, at a surface Si atom that is rebonded to a step", "note": "Its own record lists a doubt.", "r²SCAN+rVV10": 1.9, "CCSD(T) on a cluster": 2.06, "HSE06-D3(BJ)": 1.89, "rev-vdW-DF2": 1.84, "RPBE": 2.28, "ωB97M-V": 1.97}, {"member": "(001)-2×1, at a surface Si atom", "r²SCAN+rVV10": 1.96, "CCSD(T) on a cluster": 2.12, "HSE06-D3(BJ)": 1.94, "rev-vdW-DF2": 1.9, "RPBE": 2.34, "ωB97M-V": 2.04}, {"member": "(110), at a surface Si atom", "note": "Its own record lists a doubt.", "r²SCAN+rVV10": 1.83, "CCSD(T) on a cluster": 2.1, "HSE06-D3(BJ)": 1.91, "rev-vdW-DF2": 1.75, "RPBE": 2.01, "ωB97M-V": 2.05}, {"member": "(111), at a surface Si atom", "note": "Its own record lists a doubt.", "r²SCAN+rVV10": 2.22, "CCSD(T) on a cluster": 2.51, "HSE06-D3(BJ)": 2.24, "rev-vdW-DF2": 2.16, "RPBE": 2.41, "ωB97M-V on a cluster": 2.45}], "agreement": {"margin": 0.03, "all methods but CCSD(T) on a cluster and RPBE and ωB97M-V on a cluster": {"on_each_member's_sign": {"agree": 4, "disagree": 0}, "on_each_pair's_order": {"agree": 4, "disagree": 1, "too_close_to_tell": 1}}, "all methods": {"on_each_member's_sign": {"agree": 4, "disagree": 0}, "on_each_pair's_order": {"agree": 4, "disagree": 1, "too_close_to_tell": 1}}, "HSE06-D3(BJ) against r²SCAN+rVV10": {"on_each_member's_sign": {"agree": 4, "disagree": 0}, "on_each_pair's_order": {"agree": 4, "disagree": 0, "too_close_to_tell": 2}, "mean_difference": 0.0175, "mean_absolute_difference_as_percent_of_the_mean_size": 1.6, "mean_absolute_difference_in_changes_between_members_as_percent_of_their_mean_size": 26.8}, "rev-vdW-DF2 against r²SCAN+rVV10": {"on_each_member's_sign": {"agree": 4, "disagree": 0}, "on_each_pair's_order": {"agree": 6, "disagree": 0}, "mean_difference": -0.065, "mean_absolute_difference_as_percent_of_the_mean_size": 3.3, "mean_absolute_difference_in_changes_between_members_as_percent_of_their_mean_size": 4.9}, "ωB97M-V against r²SCAN+rVV10": {"on_each_member's_sign": {"agree": 3, "disagree": 0}, "on_each_pair's_order": {"agree": 1, "disagree": 1, "too_close_to_tell": 1}, "mean_difference": 0.123, "mean_absolute_difference_as_percent_of_the_mean_size": 6.5, "mean_absolute_difference_in_changes_between_members_as_percent_of_their_mean_size": 115.4}, "CCSD(T) on a cluster against r²SCAN+rVV10": {"on_each_member's_sign": {"agree": 4, "disagree": 0}, "on_each_pair's_order": {"agree": 4, "disagree": 1, "too_close_to_tell": 1}, "mean_difference": 0.22, "mean_absolute_difference_as_percent_of_the_mean_size": 11.1, "mean_absolute_difference_in_changes_between_members_as_percent_of_their_mean_size": 40.7}, "RPBE against r²SCAN+rVV10": {"on_each_member's_sign": {"agree": 4, "disagree": 0}, "on_each_pair's_order": {"agree": 6, "disagree": 0}, "mean_difference": 0.282, "mean_absolute_difference_as_percent_of_the_mean_size": 14.3, "mean_absolute_difference_in_changes_between_members_as_percent_of_their_mean_size": 64.2}}}, {"quantity": "the adsorption energy, in eV", "methods_and_checks": ["Plane-wave PAW DFT on slabs in the DFT code, with no zero-point terms. A learned potential proposed the structures, r²SCAN+rVV10 converged them, and any other method is a single point on those. This sort of step hasn't been checked against measurements. Where 17 of our saddles' energies from the gas were set against experiments, mostly for small molecules on silicon and metals, r²SCAN+rVV10 was off by 0.38 eV on average (70% of their mean size), and too low in 16. On the same structures the error was 0.30 eV (55%) in rev-vdW-DF2, 0.28 eV (51%) in RPBE. RPBE has no dispersion term, so can put a state that dispersion binds, as it does a large adsorbed molecule, far too high. The methods' agreement is therefore also counted without it. A value “on a cluster” is a hybrid's on the slab, corrected to the named method on a cluster that is cut from it, and so isn't independent of that hybrid's."], "members": [{"member": "(001)-2×1 with rebonded SB steps, at a surface Si atom that is rebonded to a step", "note": "Its own record lists a doubt.", "r²SCAN+rVV10": -0.09, "CCSD(T) on a cluster": -0.13, "HSE06-D3(BJ)": -0.11, "rev-vdW-DF2": -0.08, "RPBE": 0.13, "ωB97M-V": -0.14}, {"member": "(001)-2×1, at a surface Si atom", "r²SCAN+rVV10": -0.03, "CCSD(T) on a cluster": -0.04, "HSE06-D3(BJ)": -0.05, "rev-vdW-DF2": -0.04, "RPBE": 0.01, "ωB97M-V": -0.04}, {"member": "(110), at a surface Si atom", "note": "Its own record lists a doubt.", "r²SCAN+rVV10": -0.03, "CCSD(T) on a cluster": -0.05, "HSE06-D3(BJ)": -0.05, "rev-vdW-DF2": -0.04, "RPBE": 0.01, "ωB97M-V": -0.05}, {"member": "(111), at a surface Si atom", "note": "Its own record lists a doubt.", "r²SCAN+rVV10": -0.03, "CCSD(T) on a cluster": -0.04, "HSE06-D3(BJ)": -0.04, "rev-vdW-DF2": -0.04, "RPBE": 0.0, "ωB97M-V on a cluster": -0.04}], "agreement": {"margin": 0.03, "all methods but CCSD(T) on a cluster and RPBE and ωB97M-V on a cluster": {"on_each_member's_sign": {"agree": 1, "disagree": 0, "too_close_to_tell": 3}, "on_each_pair's_order": {"agree": 3, "disagree": 0, "too_close_to_tell": 3}}, "all methods": {"on_each_member's_sign": {"agree": 0, "disagree": 1, "too_close_to_tell": 3}, "on_each_pair's_order": {"agree": 0, "disagree": 3, "too_close_to_tell": 3}}, "HSE06-D3(BJ) against r²SCAN+rVV10": {"on_each_member's_sign": {"agree": 1, "disagree": 0, "too_close_to_tell": 3}, "on_each_pair's_order": {"agree": 3, "disagree": 0, "too_close_to_tell": 3}, "mean_difference": -0.0175, "mean_absolute_difference_as_percent_of_the_mean_size": 38.9, "mean_absolute_difference_in_changes_between_members_as_percent_of_their_mean_size": null}, "rev-vdW-DF2 against r²SCAN+rVV10": {"on_each_member's_sign": {"agree": 1, "disagree": 0, "too_close_to_tell": 3}, "on_each_pair's_order": {"agree": 3, "disagree": 0, "too_close_to_tell": 3}, "mean_difference": -0.005, "mean_absolute_difference_as_percent_of_the_mean_size": 22.2, "mean_absolute_difference_in_changes_between_members_as_percent_of_their_mean_size": null}, "ωB97M-V against r²SCAN+rVV10": {"on_each_member's_sign": {"agree": 1, "disagree": 0, "too_close_to_tell": 2}, "on_each_pair's_order": {"agree": 2, "disagree": 0, "too_close_to_tell": 1}, "mean_difference": -0.0267, "mean_absolute_difference_as_percent_of_the_mean_size": 53.3, "mean_absolute_difference_in_changes_between_members_as_percent_of_their_mean_size": 66.7}, "CCSD(T) on a cluster against r²SCAN+rVV10": {"on_each_member's_sign": {"agree": 1, "disagree": 0, "too_close_to_tell": 3}, "on_each_pair's_order": {"agree": 3, "disagree": 0, "too_close_to_tell": 3}, "mean_difference": -0.02, "mean_absolute_difference_as_percent_of_the_mean_size": 44.4, "mean_absolute_difference_in_changes_between_members_as_percent_of_their_mean_size": null}, "RPBE against r²SCAN+rVV10": {"on_each_member's_sign": {"agree": 0, "disagree": 1, "too_close_to_tell": 3}, "on_each_pair's_order": {"agree": 0, "disagree": 3, "too_close_to_tell": 3}, "mean_difference": 0.0825, "mean_absolute_difference_as_percent_of_the_mean_size": 183.3, "mean_absolute_difference_in_changes_between_members_as_percent_of_their_mean_size": null}}}, {"quantity": "the reaction energy, in eV", "methods_and_checks": ["Plane-wave PAW DFT on slabs in the DFT code, with no zero-point terms. A learned potential proposed the structures, r²SCAN+rVV10 converged them, and any other method is a single point on those. This sort of step hasn't been checked against measurements. Where 17 of our saddles' energies from the gas were set against experiments, mostly for small molecules on silicon and metals, r²SCAN+rVV10 was off by 0.38 eV on average (70% of their mean size), and too low in 16. On the same structures the error was 0.30 eV (55%) in rev-vdW-DF2, 0.28 eV (51%) in RPBE. RPBE has no dispersion term, so can put a state that dispersion binds, as it does a large adsorbed molecule, far too high. The methods' agreement is therefore also counted without it. A value “on a cluster” is a hybrid's on the slab, corrected to the named method on a cluster that is cut from it, and so isn't independent of that hybrid's."], "members": [{"member": "(001)-2×1 with rebonded SB steps, at a surface Si atom that is rebonded to a step", "note": "Its own record lists a doubt.", "r²SCAN+rVV10": 0.77, "CCSD(T) on a cluster": 0.68, "HSE06-D3(BJ)": 0.73, "rev-vdW-DF2": 0.77, "RPBE": 0.53, "ωB97M-V": 0.71}, {"member": "(001)-2×1, at a surface Si atom", "r²SCAN+rVV10": 0.78, "CCSD(T) on a cluster": 0.7, "HSE06-D3(BJ)": 0.75, "rev-vdW-DF2": 0.77, "RPBE": 0.49, "ωB97M-V": 0.73}, {"member": "(110), at a surface Si atom", "note": "Its own record lists a doubt.", "r²SCAN+rVV10": 0.34, "CCSD(T) on a cluster": 0.28, "HSE06-D3(BJ)": 0.32, "rev-vdW-DF2": 0.3, "RPBE": -0.16, "ωB97M-V": 0.3}, {"member": "(111), at a surface Si atom", "note": "Its own record lists a doubt.", "r²SCAN+rVV10": 0.75, "CCSD(T) on a cluster": 0.7, "HSE06-D3(BJ)": 0.71, "rev-vdW-DF2": 0.74, "RPBE": 0.39, "ωB97M-V on a cluster": 0.73}], "agreement": {"margin": 0.03, "all methods but CCSD(T) on a cluster and RPBE and ωB97M-V on a cluster": {"on_each_member's_sign": {"agree": 4, "disagree": 0}, "on_each_pair's_order": {"agree": 3, "disagree": 0, "too_close_to_tell": 3}}, "all methods": {"on_each_member's_sign": {"agree": 3, "disagree": 1}, "on_each_pair's_order": {"agree": 3, "disagree": 0, "too_close_to_tell": 3}}, "HSE06-D3(BJ) against r²SCAN+rVV10": {"on_each_member's_sign": {"agree": 4, "disagree": 0}, "on_each_pair's_order": {"agree": 3, "disagree": 0, "too_close_to_tell": 3}, "mean_difference": -0.0325, "mean_absolute_difference_as_percent_of_the_mean_size": 4.9, "mean_absolute_difference_in_changes_between_members_as_percent_of_their_mean_size": 5.2}, "rev-vdW-DF2 against r²SCAN+rVV10": {"on_each_member's_sign": {"agree": 4, "disagree": 0}, "on_each_pair's_order": {"agree": 3, "disagree": 0, "too_close_to_tell": 3}, "mean_difference": -0.015, "mean_absolute_difference_as_percent_of_the_mean_size": 2.3, "mean_absolute_difference_in_changes_between_members_as_percent_of_their_mean_size": 9.0}, "ωB97M-V against r²SCAN+rVV10": {"on_each_member's_sign": {"agree": 3, "disagree": 0}, "on_each_pair's_order": {"agree": 2, "disagree": 0, "too_close_to_tell": 1}, "mean_difference": -0.05, "mean_absolute_difference_as_percent_of_the_mean_size": 7.9, "mean_absolute_difference_in_changes_between_members_as_percent_of_their_mean_size": 4.5}, "CCSD(T) on a cluster against r²SCAN+rVV10": {"on_each_member's_sign": {"agree": 4, "disagree": 0}, "on_each_pair's_order": {"agree": 3, "disagree": 0, "too_close_to_tell": 3}, "mean_difference": -0.07, "mean_absolute_difference_as_percent_of_the_mean_size": 10.6, "mean_absolute_difference_in_changes_between_members_as_percent_of_their_mean_size": 10.4}, "RPBE against r²SCAN+rVV10": {"on_each_member's_sign": {"agree": 3, "disagree": 1}, "on_each_pair's_order": {"agree": 3, "disagree": 0, "too_close_to_tell": 3}, "mean_difference": -0.348, "mean_absolute_difference_as_percent_of_the_mean_size": 52.7, "mean_absolute_difference_in_changes_between_members_as_percent_of_their_mean_size": 63.4}}}]}